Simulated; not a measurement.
{"formula": "Zr3CoNiPtAl3", "space_group": "P-6", "property": "electric field gradients and quadrupole couplings", "method": {"name": "r²SCAN", "program": "our DFT code", "known_error": "These runs use our DFT code's usual PAW data, as the ground state did."}, "notes": ["The gradients are for atoms at rest. Vzz is the tensor's principal value of largest size. A coupling is the size of eQVzz/h, for the isotope's tabulated quadrupole moment Q (Stone, IAEA, INDC(NDS)-0833, 2021).", "Spin–orbit coupling is left out, which can move the gradients at and beside Pt. In our tests it moved some heavy elements' by next to nothing, and Bi's in Bi₂Se₃ by over half.", "We haven't compared a gradient at Pt with measurement, so the known error doesn't cover it.", "The remaining notes are on the crystal's structure and ground state.", "r²SCAN can give a metal moments that are too large, or that the real one lacks, and can choose the wrong order."], "caution": "Some of these results are doubtful; see the notes after them.", "structure": {"cell": {"a": 7.054, "c": 3.425}, "sites": [["Zr", "3j", 0.3152, 0.0637, 0], ["Co", "1b", 0, 0, 0.5], ["Ni", "1c", "1/3", "2/3", 0], ["Pt", "1f", "2/3", "1/3", 0.5], ["Al", "3k", 0.0851, 0.6645, 0.5]], "relaxed_in": "r²SCAN", "starting_structure": "a calculated one from the Open Quantum Materials Database"}, "values": {"sites": {"Zr": {"Vzz_1e21_V_per_m2": 5.04, "asymmetry": 0.11, "isotope": "91Zr", "quadrupole_coupling_size_MHz": 21.4, "highest_NQR_line_MHz": 6.42}, "Co": {"Vzz_1e21_V_per_m2": 7.99, "asymmetry": 0.0, "isotope": "59Co", "quadrupole_coupling_size_MHz": 81.2, "highest_NQR_line_MHz": 17.4}, "Ni": {"Vzz_1e21_V_per_m2": 3.52, "asymmetry": 0.0, "isotope": "61Ni", "quadrupole_coupling_size_MHz": 13.8, "highest_NQR_line_MHz": 6.89}, "Pt": {"Vzz_1e21_V_per_m2": 45.7, "asymmetry": 0.0, "Vzz_axis": "along c"}, "Al": {"Vzz_1e21_V_per_m2": 0.93, "asymmetry": 0.43, "isotope": "27Al", "quadrupole_coupling_size_MHz": 3.29, "highest_NQR_line_MHz": 0.954}}}, "ground_state": {"method": "r²SCAN", "program": "our DFT code", "energy_above_hull_meV_per_atom": 0, "magnetic_order": "antiferromagnetic", "kind_of_order_is_decided_in_this_method": false}, "notes_on_the_results": {"notes": ["At Pt, a coarser mesh of k-points changes the gradient by 7%.", "By Löwdin's projections in our DFT code, Pt's d orbitals hold 8.91 electrons, and dxy + dx²−y² − (dxz + dyz)/2 − dz² is −0.02, with z along the axis of Vzz. These counts move charge from anions to cations, so they compare only between sites with like neighbours, and to about 0.03 electron. A positive imbalance makes Vzz more positive, but uneven p orbitals, which aren't counted, often outweigh it.", "The gradient at Pt is what is left of large parts that cancel.", "The gradient at Ni is less sure than the known error says. In our repeats of gradients over 0.3 × 10²¹ V/m² that passed our other checks, our DFT code's and VASP's sizes differed by over a quarter at 17 of 48 sites of Ni, against 4% of the sites of most other elements.", "At Zr, Co, Ni and Al, a coarser mesh of k-points may change the gradient by up to a quarter, or by 0.04 × 10²¹ V/m² where it is small.", "The gradients are those of the magnetic state, whose order, uneven filling of the orbitals or slight distortion can give a site a gradient or an asymmetry that the structure's symmetry forbids. Where it makes a site's atoms differ, the largest is given. Vzz runs from +3.19 to +3.52 at Ni. An NQR line leaves out the hyperfine field of that order, which would split it.", "The remaining notes are on the crystal's structure and ground state.", "The magnetic order is undecided, since the lowest states are too close to rank with confidence.", "In its magnetic order, a distortion shifts atoms by up to 0.02 Å, which is averaged out in the structure that is given."]}, "run_times": {"this_property": ["Our DFT code, r²SCAN single point with electric field gradients (36 atoms, 256 k-points, spin-polarised): 8.1 min on 16 vCPUs (Intel Xeon).", "Our DFT code, r²SCAN single point with electric field gradients on a coarser k-mesh as a check, 3 runs (36 atoms, 108 k-points, spin-polarised): 1.9 to 3.5 min each on 16 vCPUs (Intel Xeon), summing to 8.2 min.", "Our DFT code, r²SCAN search for the lowest filling of the orbitals with electric field gradients on a coarser k-mesh as a check (36 atoms, 108 k-points, spin-polarised): 3.8 min on 16 vCPUs (Intel Xeon).", "Our DFT code, r²SCAN single point (36 atoms, 192 k-points, spin-polarised): 2.4 min on 16 vCPUs (AMD EPYC).", "Together these used 6.0 vCPU-hours."]}}